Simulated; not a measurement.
{"reaction": "[Fe(H₂O)₆]³⁺ + C₄H₅NO₄²⁻ ⇌ [Fe(C₄H₅NO₄)(H₂O)₃]⁺ + 3 H₂O", "what": "Binding of C₄H₅NO₄²⁻, to give Fe(III) with 1 × L-aspartate, at a net charge of +1", "ligand": {"name": "L-aspartate", "as_a_neutral_molecule": "C₄H₇NO₄", "SMILES_without_its_movable_protons,_and_with_its_donors_numbered": "[NH2:1][C@@H](CC([O-:4])=[O:5])C([O-:2])=[O:3]"}, "about": "An equilibrium in water at 25 °C and infinite dilution, of the sort that decides what wet etches, cleans and polishes dissolve and keep in solution. A complex here has one central atom, and is given in its lowest form found, with whatever number of bound waters that has. Ions and ligands are crossed to fill series, so many of these species would really precipitate, polymerise or react further, or form too slowly to be seen, and none of that is considered.", "series": ["Binding of C₄H₅NO₄²⁻, to give M(III) with 1 × L-aspartate, at a net charge of +1", "Binding of L, with a charge of −2, to give Fe(III) with 1 × L, at a net charge of +1", "Binding of C₄H₅NO₄²⁻, to give Fe(III) with n × L-aspartate, at a net charge of +3 − 2n"], "method": {"solvent": "There are two models of the water, both inside a continuum. The fuller one gives each solute 12 explicit outer waters, beyond any that are bound to its centre. The other has no outer waters. The continuum has no hydrogen bonds, and hydrates small or highly charged ions too weakly, so without outer waters a reaction that neutralises charge is often too favourable by many powers of ten.", "structures": "The learned potential OrbMol-v2, with a cheap continuum and corrections from DFT, searched the number of bound waters, the donors, the protons' places, the shape and the conformation. The lowest forms were then relaxed in B3LYP-D4 by PySCF, in C-PCM water with SMD's radii, with def2-SVP on H to F, def2-TZVP on heavier atoms (less the main groups' f functions), and diffuse functions on N, chalcogens and halogens. They were ranked by their free energy in ωB97M-V, the main method, less 8 kJ/mol for each bound water, which is our estimate of its gain from outer waters. The lowest was given outer waters, as were any close second and any likely form with one or two more bound waters, which may last only among outer ones. The lowest of those was then taken, by that method and the potential's vibrations, or by DFT's own where those were in doubt. It's used in every method. The model with no outer waters uses the form from which that cluster was begun, which needn't be its own lowest. Except under its clusters, a species is described below as it is with no outer waters.", "outer_waters": "The learned potential searched about 250 arrangements of the outer waters on that form, and B3LYP-D4 relaxed the whole of the likeliest cluster in which the solute keeps its protons and ligands. Its vibrations are from one-sided differences of DFT's forces, less the potential's estimate of their anharmonic error. A solute X has the chemical potential of X(H₂O)₁₂, less that of (H₂O)₁₂ at a twelfth of the liquid's concentration. One minimum so stands for the liquid's many arrangements. Bound waters may come off as it relaxes, which leaves more than 12 outer ones, and those further ones are subtracted at water's own chemical potential. The solute's conformation isn't searched again among the waters, so it may keep an inner hydrogen bond that they would really open. A free ligand, or an ion with only water's ligands, usually has the mean of two or three independent searches. Any CCSD(T) value with outer waters is ωB97M-V's, plus what CCSD(T) changes in the reaction without them, in which each proton is for this counted as H₃O⁺ less H₂O. There is none if a species has another form among the waters.", "free_energies": "All methods share the terms for nuclear motion: a rigid rotor with B3LYP-D4's unscaled harmonic vibrations, from differences of its forces, with Grimme's free-rotor entropy for modes under about 100 cm⁻¹. Small imaginary wavenumbers, which waters' nearly free turns often give, count as real. The terms include the spin's multiplicity and the symmetry number, which for a complex and its clusters is that of its donors on the nearest ideal polyhedron, halved if it's chiral and its ligand isn't. A linear complex has the whole molecule's, if that is larger. Other forms, conformers and orbital degeneracy aren't counted. Solutes are at 1 mol/L, and water is the pure liquid.", "stand_ins": "So it searched again, with a closed-shell element standing in for the centre, for the forms of [Fe(C₄H₅NO₄)(H₂O)₃]⁺. DFT relaxed both results with the real element, and the second was taken if it was clearly lower or a new form.", "energies": "Final energies are single points by PySCF, in the def2-TZVPD basis with density fitting, in SMD's continuum of water at 25 °C, with SMD18's radii for Br and I and at least 2 Å for each metal. Elements past Kr have def2's scalar-relativistic core potentials, and there is no other relativity, no spin–orbit coupling and no counterpoise correction. The second continuum is C-PCM, with 1.2 times the van der Waals radii (1.32 Å for H, and at least 2.4 Å for metals) and no surface tensions. The values in a vacuum are on the same structures. There most ions with two or more negative charges don't bind their last electrons, which only the basis holds in. Open shells are unrestricted. Several fillings of the centre's open shell were tried where its levels lie close.", "water": "With outer waters, a water molecule's chemical potential is the step from (H₂O)₁₂ to (H₂O)₁₃, by the means of about 16 searches of each. Without them, it's that of one molecule in the continuum, at 55.34 mol/L.", "properties": "Charges, spins and Wiberg's bond orders are of ωB97M-V's orbitals in SMD, in intrinsic atomic orbitals that are built on the free atoms' Hartree–Fock orbitals. The frontier levels are that calculation's too, where the lowest empty one is often a diffuse state, and the dipole is about the centre of mass.", "tests": "Of 464 species that were searched again with twice the starts, 13 came out over 14 kJ/mol lower with outer waters, which is 2.5 powers of ten in a constant, and 13 as much higher. The largest fall was 25 kJ/mol. Of 925 searches of outer waters on ions that had several, 1 ended over 25 kJ/mol above their middle one, or the lower of two. Such a stray is left out, but wouldn't be noticed in a complex with a ligand, which nearly always has only one. In 189 reactions with no outer waters, ωB97M-V/def2-QZVPPD was 2.9 kJ/mol from the main method on average (4.2% of their free energies' mean size). In 189 reactions with no outer waters, ωB97M-V by Psi4 was 0.9 kJ/mol from the main method on average (1.3% of their free energies' mean size).", "runs": "The runs below include those on rival forms, whose warnings needn't apply to the forms that are used."}, "results": [{"model": "with 12 outer waters", "equation": "[Fe(H₂O)₆]³⁺ + C₄H₅NO₄²⁻ ⇌ [Fe(C₄H₅NO₄)(H₂O)₃]⁺ + 3 H₂O", "known_error": "Against 553 binding constants that were measured, or follow from measured constants, ωB97M-V's values with 12 outer waters were 2.5 powers of ten off on average (50% of their mean size), with a mean error of +1.8. The other methods' average misses were: PBE0-D3(BJ) 3.3, r²SCAN-D4 2.9, CCSD(T) 2.5 (on 131). Between like-charged cases that differ only in the ion or the ligand, the 2741 changes were off by 67% of their measured mean size, and 92% of the 1754 of a power of ten or more had the right sign. Within one oxidation state, the 2708 changes were off by 67% of their measured mean size, and 92% of the 1736 of a power of ten or more had the right sign. The check of ωB97M-V, whose marks were 2 powers of ten, 50% and 85%, was missed. For the 80 with a ligand that we class, like this one, as binding by three or more donors, the mean error was +6.2, with a standard deviation of 4.0. For the 22 with this case's charges, the mean error was +1.6, with a standard deviation of 1.7. For the 19 with this ion, the mean error was +2.4, with a standard deviation of 4.2. Too few have this ligand to give an error for those.", "scatter": "Independent searches of one solute's outer waters scatter by about 6 kJ/mol, which here is a standard deviation of about 1.3 in the value.", "log₁₀ K of binding": {"ωB97M-V": 14.6, "PBE0-D3(BJ)": 17.3, "r²SCAN-D4": 15.8}, "agreement": "The 3 methods agree in sign, and span 2.7, or 18% of ωB97M-V's value. They share the structures and the model of the water, whose errors aren't in that spread."}, {"model": "with no outer waters", "equation": "[Fe(H₂O)₆]³⁺ + C₄H₅NO₄²⁻ ⇌ [Fe(C₄H₅NO₄)(H₂O)₃]⁺ + 3 H₂O", "known_error": "Against 553 binding constants that were measured, or follow from measured constants, ωB97M-V's values with no outer waters were 9.3 powers of ten off on average (185% of their mean size), with a mean error of +9.3. The other methods' average misses were: PBE0-D3(BJ) 10.0, r²SCAN-D4 10.1, LC-ωPBE-D3(BJ) 10.4, CCSD(T) 9.1 (on 188). Between like-charged cases that differ only in the ion or the ligand, the 2741 changes were off by 121% of their measured mean size, and 93% of the 1754 of a power of ten or more had the right sign. Within one oxidation state, the 2708 changes were off by 120% of their measured mean size, and 93% of the 1736 of a power of ten or more had the right sign. The check of ωB97M-V, whose marks were 2 powers of ten, 50% and 85%, was missed. For the 80 with a ligand that we class, like this one, as binding by three or more donors, the mean error was +16.8, with a standard deviation of 9.9. For the 22 with this case's charges, the mean error was +14.4, with a standard deviation of 6.3. For the 19 with this ion, the mean error was +18.2, with a standard deviation of 9.7. Too few have this ligand to give an error for those.", "log₁₀ K of binding": {"ωB97M-V": 34.9, "PBE0-D3(BJ)": 36.8, "r²SCAN-D4": 36.9, "LC-ωPBE-D3(BJ)": 37.6}, "agreement": "The 4 methods agree in sign, and span 2.7, or 8% of ωB97M-V's value. They share the structures and the model of the water, whose errors aren't in that spread.", "in_another_continuum": {"ωB97M-V in C-PCM": 49.6}}], "free_energy's_parts_kJ_per_mol": {"ωB97M-V energy in a vacuum": -2391.8, "ωB97M-V SMD solvation": 2226.4, "B3LYP-D4 nuclear motion, with spin and symmetry": -34.0, "total with no outer waters": -199.4, "ωB97M-V change to the model with outer waters": 116.1, "total with 12 outer waters": -83.3}, "species": [{"species": "[Fe(H₂O)₆]³⁺", "spin": "sextet", "spins_tried": ["sextet"], "ωB97M-V_⟨S²⟩": 8.754, "coordination_number": 6, "shape": "octahedral", "bonds_to_the_centre": [{"donor": "H₂O", "B3LYP-D4_lengths_Å": [2.031, 2.032, 2.033, 2.034, 2.035, 2.036], "ωB97M-V_bond_orders": [0.27, 0.26, 0.27, 0.27, 0.27, 0.27]}], "ωB97M-V_charges_e": {"Fe": 2.03, "H₂O, on average": 0.16}, "ωB97M-V_spin_on_the_centre": 4.42, "most_positive_proton": {"on": "O", "ωB97M-V_charge_e": 0.46, "B3LYP-D4_bond_length_Å": 0.974}, "ωB97M-V_levels_eV": {"highest filled": -12.939, "lowest empty": -2.692}, "ωB97M-V_dipole_D": 3.85, "ωB97M-V_SMD_solvation_energy_kJ_per_mol": -1959.8, "B3LYP-D4_zero_point_energy_kJ_per_mol": 389.2, "symmetry_number": 24, "searched": {"relaxations by the learned potential": 264, "constitutions ranked by DFT": 7, "forms that DFT began to relax": 4}, "its_clusters_with_outer_waters": [{"hydrogen_bonds_given_to_the_outer_waters": 12, "hydrogen_bonds_taken_from_them": 2, "ωB97M-V_charge_on_them_e": 1.03, "B3LYP-D4_bonds_to_the_centre_Å": {"H₂O": [2.023, 2.024, 2.038, 2.044, 2.055, 2.057]}, "ωB97M-V_chemical_potential_less_that_with_no_outer_waters_kJ_per_mol": -102.1}, {"hydrogen_bonds_given_to_the_outer_waters": 12, "hydrogen_bonds_taken_from_them": 1, "ωB97M-V_charge_on_them_e": 1.04, "B3LYP-D4_bonds_to_the_centre_Å": {"H₂O": [2.01, 2.022, 2.025, 2.03, 2.066, 2.083]}, "ωB97M-V_chemical_potential_less_that_with_no_outer_waters_kJ_per_mol": -101.3}, {"hydrogen_bonds_given_to_the_outer_waters": 12, "hydrogen_bonds_taken_from_them": 1, "ωB97M-V_charge_on_them_e": 1.06, "B3LYP-D4_bonds_to_the_centre_Å": {"H₂O": [2.021, 2.022, 2.025, 2.046, 2.066, 2.074]}, "ωB97M-V_chemical_potential_less_that_with_no_outer_waters_kJ_per_mol": -102.6}]}, {"species": "C₄H₅NO₄²⁻", "spin": "singlet", "most_positive_proton": {"on": "N", "ωB97M-V_charge_e": 0.29, "B3LYP-D4_bond_length_Å": 1.021}, "ωB97M-V_most_negative_donor's_charge_e": -0.79, "ωB97M-V_levels_eV": {"highest filled": -8.941, "lowest empty": 1.129}, "ωB97M-V_dipole_D": 2.37, "ωB97M-V_SMD_solvation_energy_kJ_per_mol": -837.8, "B3LYP-D4_zero_point_energy_kJ_per_mol": 254.8, "symmetry_number": 1, "searched": {"relaxations by the learned potential": 220, "constitutions ranked by DFT": 1, "forms that DFT began to relax": 4}, "its_clusters_with_outer_waters": [{"hydrogen_bonds_given_to_the_outer_waters": 0, "hydrogen_bonds_taken_from_them": 10, "ωB97M-V_charge_on_them_e": -0.73, "ωB97M-V_chemical_potential_less_that_with_no_outer_waters_kJ_per_mol": -39.3}, {"hydrogen_bonds_given_to_the_outer_waters": 0, "hydrogen_bonds_taken_from_them": 10, "ωB97M-V_charge_on_them_e": -0.72, "ωB97M-V_chemical_potential_less_that_with_no_outer_waters_kJ_per_mol": -39.4}, {"hydrogen_bonds_given_to_the_outer_waters": 0, "hydrogen_bonds_taken_from_them": 9, "ωB97M-V_charge_on_them_e": -0.73, "ωB97M-V_chemical_potential_less_that_with_no_outer_waters_kJ_per_mol": -26.5}]}, {"species": "[Fe(C₄H₅NO₄)(H₂O)₃]⁺", "spin": "sextet", "spins_tried": ["sextet"], "ωB97M-V_⟨S²⟩": 8.755, "coordination_number": 6, "shape": "octahedral", "opposite_each_other": ["H₂O and amine N of C₄H₅NO₄", "H₂O and carboxyl O (like atom 2) of C₄H₅NO₄", "H₂O and carboxyl O (like atom 4) of C₄H₅NO₄"], "bonds_to_the_centre": [{"donor": "carboxyl O (like atom 4) of C₄H₅NO₄", "B3LYP-D4_lengths_Å": [1.928], "ωB97M-V_bond_orders": [0.41]}, {"donor": "carboxyl O (like atom 2) of C₄H₅NO₄", "B3LYP-D4_lengths_Å": [1.98], "ωB97M-V_bond_orders": [0.36]}, {"donor": "amine N of C₄H₅NO₄", "B3LYP-D4_lengths_Å": [2.135], "ωB97M-V_bond_orders": [0.29]}, {"donor": "H₂O", "B3LYP-D4_lengths_Å": [2.091, 2.1, 2.104], "ωB97M-V_bond_orders": [0.2, 0.21, 0.2]}], "ωB97M-V_charges_e": {"Fe": 1.91, "C₄H₅NO₄": -1.29, "H₂O, on average": 0.12}, "ωB97M-V_spin_on_the_centre": 4.32, "most_positive_proton": {"on": "O", "ωB97M-V_charge_e": 0.449, "B3LYP-D4_bond_length_Å": 0.973}, "ωB97M-V_levels_eV": {"highest filled": -10.366, "lowest empty": -1.571}, "ωB97M-V_dipole_D": 23.82, "ωB97M-V_SMD_solvation_energy_kJ_per_mol": -478.9, "B3LYP-D4_zero_point_energy_kJ_per_mol": 461.9, "symmetry_number": 1, "searched": {"relaxations by the learned potential": 792, "constitutions ranked by DFT": 96, "forms that DFT began to relax": 25}, "other_forms": [{"form": "[Fe(C₄H₆NO₄)(OH)(H₂O)₄]⁺", "spin": "sextet", "shape": "octahedral", "donors": {"carboxyl O (like atom 4) of C₄H₆NO₄": 1, "OH": 1, "H₂O": 4}, "the_ligands'_movable_protons_are_on": {"amine N": 1}, "free_energy_above_it_with_no_outer_waters_kJ_per_mol": {"ωB97M-V": 15.5, "PBE0-D3(BJ)": 16.7, "r²SCAN-D4": 5.4, "LC-ωPBE-D3(BJ)": 25.4}}, {"form": "[Fe(C₄H₆NO₄)(OH)(H₂O)₂]⁺", "spin": "sextet", "shape": "octahedral", "donors": {"amine N of C₄H₆NO₄": 1, "carboxyl O (like atom 4) of C₄H₆NO₄": 1, "carboxyl O (like atom 2) of C₄H₆NO₄": 1, "OH": 1, "H₂O": 2}, "the_ligands'_movable_protons_are_on": {"carboxyl O (like atom 4)": 1}, "free_energy_above_it_with_no_outer_waters_kJ_per_mol": {"ωB97M-V": 10.3, "PBE0-D3(BJ)": 13.5, "r²SCAN-D4": 11.2, "LC-ωPBE-D3(BJ)": 10.4}}], "B3LYP-D4_harmonic_wavenumbers_cm⁻¹": "49 68 79 91 94 106 130 138 150 166 192 213 223 254 270 294 309 337 341 353 360 396 423 425 446 494 551 601 605 609 629 687 691 720 830 865 905 950 1005 1043 1104 1154 1219 1288 1323 1331 1364 1370 1393 1570 1574 1582 1599 1656 1693 3059 3104 3130 3466 3540 3726 3731 3733 3802 3807 3810", "B3LYP-D4_atoms_Å": "Fe 0.000 0.000 0.000; N -0.815 1.973 -0.031; C 0.268 2.789 0.557; C 0.280 2.657 2.086; C 0.385 1.256 2.684; O 0.204 0.224 1.904; O 0.603 1.124 3.887; C 1.598 2.312 -0.055; O 1.594 1.077 -0.466; O 2.576 3.050 -0.108; H -1.687 2.068 0.499; H -1.011 2.264 -0.993; H 0.141 3.853 0.309; H -0.655 3.089 2.480; H 1.098 3.262 2.500; O -0.344 -0.326 -2.050; O 1.036 -1.817 0.020; O -1.882 -0.895 0.265; H 0.056 0.321 -2.657; H -1.253 -0.471 -2.364; H 1.090 -2.295 0.865; H 0.817 -2.475 -0.661; H -2.261 -0.797 1.155; H -2.593 -0.671 -0.360", "forms_compared_with_outer_waters": {"about": "Each is from its own search, and as DFT left it. Their free energies are by ωB97M-V and the learned potential's vibrations, and are unsure by about 10 kJ/mol. ", "forms": [{"form": "[Fe(C₄H₅NO₄)(H₂O)₃]⁺", "spin": "sextet", "shape": "octahedral", "donors": {"amine N of C₄H₅NO₄": 1, "carboxyl O (like atom 4) of C₄H₅NO₄": 1, "carboxyl O (like atom 2) of C₄H₅NO₄": 1, "H₂O": 3}, "free_energy_kJ_per_mol": 0}, {"form": "[Fe(C₄H₆NO₄)(OH)(H₂O)₄]⁺", "spin": "sextet", "shape": "octahedral", "donors": {"carboxyl O (like atom 4) of C₄H₆NO₄": 1, "OH": 1, "H₂O": 4}, "the_ligands'_movable_protons_are_on": {"amine N": 1}, "free_energy_kJ_per_mol": 2}]}, "its_clusters_with_outer_waters": [{"hydrogen_bonds_given_to_the_outer_waters": 8, "hydrogen_bonds_taken_from_them": 3, "ωB97M-V_charge_on_them_e": 0.38, "B3LYP-D4_bonds_to_the_centre_Å": {"carboxyl O (like atom 4) of C₄H₅NO₄": [1.975], "carboxyl O (like atom 2) of C₄H₅NO₄": [2.01], "amine N of C₄H₅NO₄": [2.142], "H₂O": [2.025, 2.044, 2.095]}, "ωB97M-V_chemical_potential_less_that_with_no_outer_waters_kJ_per_mol": -48.1}], "the_first_cluster's_B3LYP-D4_atoms_Å": "Fe 0.000 0.000 0.000; N -0.660 1.917 0.691; C 0.562 2.575 1.182; C 0.930 2.055 2.579; C 1.002 0.547 2.784; O 0.549 -0.255 1.880; O 1.472 0.120 3.852; C 1.679 2.288 0.168; O 1.597 1.146 -0.422; O 2.589 3.100 -0.042; H -1.370 1.811 1.434; H -1.090 2.452 -0.069; H 0.431 3.665 1.251; H 0.174 2.419 3.296; H 1.888 2.487 2.900; O -0.615 0.318 -1.977; O 0.973 -1.707 -0.491; O -1.863 -0.817 0.201; H 0.103 0.565 -2.632; H -1.135 -0.448 -2.332; H 1.413 -2.289 0.198; H 0.767 -2.254 -1.298; H -2.186 -1.162 1.088; H -2.142 -1.409 -0.531; O 1.297 0.999 -3.691; H 0.956 1.520 -4.435; H 2.041 1.540 -3.309; O 1.774 -1.598 -4.503; H 1.679 -0.656 -4.222; H 2.727 -1.772 -4.490; O -1.110 -3.339 3.784; H -1.132 -4.157 3.265; H -0.153 -3.087 3.825; O 1.513 -2.573 3.845; H 2.062 -2.897 4.575; H 1.528 -1.578 3.903; O -2.028 -1.944 -2.311; H -1.259 -2.519 -2.543; H -2.723 -2.130 -2.960; O -2.546 2.335 -1.722; H -1.914 1.623 -1.963; H -2.890 2.679 -2.560; O -4.345 1.768 0.292; H -3.722 1.926 -0.458; H -4.842 0.975 0.041; O -2.854 1.373 2.613; H -3.434 1.477 1.823; H -2.748 0.405 2.713; O -2.664 -1.493 2.595; H -3.563 -1.852 2.650; H -2.077 -2.164 3.041; O 3.330 2.524 -2.701; H 3.182 2.717 -1.746; H 4.179 2.055 -2.732; O 2.194 -3.238 1.278; H 1.968 -3.029 2.219; H 1.962 -4.171 1.161; O 0.403 -3.064 -2.714; H 0.654 -3.998 -2.767; H 0.930 -2.585 -3.412"}], "run_times": ["a search by a learned potential (OrbMol-v2, with a cheap continuum), with single points by B3LYP-D4 in C-PCM water in PySCF, 2 runs (3 to 22 atoms): 18 to 140 s each on 8 vCPUs (AMD EPYC, Intel Xeon).", "relaxation of the likeliest forms by B3LYP-D4 in C-PCM water, in PySCF, 2 runs (14 to 22 atoms): 170 to 554 s each on 8 vCPUs (AMD EPYC, Intel Xeon).", "a search by a learned potential (OrbMol-v2, with a cheap continuum), with single points and forces by B3LYP-D4 in C-PCM water in PySCF (22 atoms): 166 s on 8 vCPUs (AMD EPYC).", "relaxation of the likeliest forms by B3LYP-D4 in C-PCM water, in PySCF (3 atoms): 17 s on 4 vCPUs (AMD EPYC).", "vibrations by B3LYP-D4 in C-PCM water, in PySCF, 2 runs (3 to 14 atoms): 5 to 383 s each on 4 vCPUs (AMD EPYC).", "def2-TZVPD single points in PySCF, in four functionals in SMD water, and in ωB97M-V also in C-PCM and a vacuum, 10 runs (3 to 24 atoms): 11 to 1,828 s each on 4 vCPUs (AMD EPYC).", "vibrations by B3LYP-D4 in C-PCM water, in PySCF, 3 runs (19 to 24 atoms): 302 to 1,254 s each on 16 vCPUs (AMD EPYC).", "a search of outer waters by a learned potential (OrbMol-v2, with a cheap continuum), 8 runs (50 to 66 atoms): 874 to 1,701 s each on 32 vCPUs (AMD EPYC).", "relaxation with outer waters by B3LYP-D4 in C-PCM water, in PySCF, 6 runs (50 to 55 atoms): 674 to 1,444 s each on 16 vCPUs (AMD EPYC, Intel Xeon).", "vibrations with outer waters by B3LYP-D4 in C-PCM water, in PySCF, 20 runs (50 to 60 atoms): 1,086 to 2,572 s each on 32 vCPUs (AMD EPYC, Intel Xeon).", "def2-TZVPD single points in PySCF, in three functionals in SMD water, 6 runs (50 to 55 atoms): 799 to 1,897 s each on 16 vCPUs (AMD EPYC, Intel Xeon).", "a search by a learned potential (OrbMol-v2, with a cheap continuum), with single points by B3LYP-D4 in C-PCM water in PySCF (14 atoms): 105 s on 16 vCPUs (AMD EPYC).", "a search by a learned potential (OrbMol-v2, with a cheap continuum), with single points and forces by B3LYP-D4 in C-PCM water in PySCF, 2 runs (30 atoms): 2,045 to 2,840 s each on 16 vCPUs (AMD EPYC, Intel Xeon).", "relaxation of the likeliest forms by B3LYP-D4 in C-PCM water, in PySCF, 3 runs (27 to 30 atoms): 1,061 to 1,448 s each on 16 vCPUs (AMD EPYC, Intel Xeon).", "a search by a learned potential (OrbMol-v2, with a cheap continuum and a closed-shell stand-in for the centre), with single points and forces by B3LYP-D4 in C-PCM water in PySCF (30 atoms): 1,187 s on 16 vCPUs (AMD EPYC).", "def2-TZVPD single points in PySCF, in four functionals in SMD water, and in ωB97M-V also in C-PCM and a vacuum, 5 runs (27 to 30 atoms): 1,068 to 1,882 s each on 8 vCPUs (Intel Xeon).", "vibrations by B3LYP-D4 in C-PCM water, in PySCF (30 atoms): 1,148 s on 32 vCPUs (AMD EPYC).", "relaxation with outer waters by B3LYP-D4 in C-PCM water, in PySCF, 2 runs (60 to 66 atoms): 1,088 to 3,187 s each on 32 vCPUs (AMD EPYC).", "def2-TZVPD single points in PySCF, in three functionals in SMD water, 2 runs (60 to 66 atoms): 1,897 to 2,146 s each on 32 vCPUs (AMD EPYC, Intel Xeon)."]}